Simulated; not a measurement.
{"formula": "SrMgSi", "space_group": "Pnma", "property": "point defect", "of": {"defect": "B on Si's site"}, "method": {"name": "r²SCAN supercell at one k-point, searched from several starting structures in PBEsol, corrected for its size, and set against HSE06's band edges", "program": "VASP 6.6.1, with our DFT code for the band edges and the permittivity, and pydefect 0.10.1 for the correction", "known_error": "Twenty-four acceptors' levels were 0.26 eV from measured ones on average, and mostly too deep; formation energies were 0.5 eV off for Schottky and Frenkel pairs, nearly all in halides, and a like calculation of neutral oxygen vacancies was 0.8 eV off."}, "notes": ["Charges from +1 to −1 were calculated, in a supercell of 48 atoms whose images lie 11.5 Å apart. There, at one mean-value k-point, away from Γ, VASP relaxed eight defect structures with PBEsol, and then, with r²SCAN, the best at each charge that the defect held. A relaxation stops, often at its first step in the second functional, once it is predicted to gain under 4 meV more in the first or 8 meV in the second, and that gain is counted. One that runs out of steps may have up to 50 meV left. The size correction (after Kumagai and Oba) uses a static permittivity of 24 to 30 by axis, from our DFT code's perturbation theory with r²SCAN. That functional gives this crystal a direct gap of only 0.27 eV, so the permittivity is a rough one, from a coarse k-mesh that avoids the points of high symmetry.", "Aligned by the mean electrostatic potential, HSE06's valence-band top lies 0.16 eV below r²SCAN's, and its conduction-band bottom 0.04 eV below r²SCAN's, whose gap is 0.23 eV with the supercell's settings. Unless it is said below, a deep level stays put while those edges move, so its depth changes by that edge's shift.", "Only the nearest neighbours are listed, so longer bonds may be left out.", "The remaining notes are on the crystal's structure and ground state.", "A real form can lie above another if it is made at high pressure or temperature. DFT can also misrank two forms, as r²SCAN puts rutile above anatase, and hcp Co above bcc."], "caution": "The crystal's structure or ground state is in some doubt; see the notes after the results.", "structure": {"cell": {"a": 7.82, "b": 4.597, "c": 8.476}, "sites": [["Sr", "4c", 0.0139, 0.25, 0.1843], ["Mg", "4c", 0.1427, 0.25, 0.5646], ["Si", "4c", 0.2824, 0.25, 0.8923]], "relaxed_in": "r²SCAN", "starting_structure": "a calculated one from the Materials Project"}, "values": {"host_band_gap_eV": 0.35, "stable_charges": [0, -1], "transition_levels": [{"charges": "0/-1", "above_valence_band_eV": 0.01, "below_conduction_band_eV": 0.35, "kind": "shallow acceptor"}], "formation_energy_with_fermi_level_at_valence_band_top_eV": {"0": 2.29, "-1": 2.3}, "formation_energy_with_fermi_level_in_mid_gap_eV": 2.12, "growth_for_these_energies": {"favours_the_defect": "most", "chemical_potentials_from_elements_at_0_K_eV": {"B": -0.6, "Si": -1.18}, "in_equilibrium_with": ["solid SrMg₂ from the Materials Project", "solid Sr₂Si from the Materials Project", "solid SrB₆ from the Materials Project"]}}, "ground_state": {"method": "r²SCAN", "program": "our DFT code", "energy_above_hull_meV_per_atom": 12, "magnetic_order": "none"}, "notes_on_the_results": {"notes": ["The level (0/−1) is shallow: no deeper state of its hole was found by a search that began in PBEsol, and a hydrogen-like model with a calculated band mass of 0.37 free-electron masses binds it by under 0.01 eV.", "At a charge of −1, it has 4 Mg at 2.54 to 2.87 Å and 5 Sr at 3.14 to 3.29 Å, where Si had 4 Mg at 2.79 to 2.98 Å and 5 Sr at 3.25 to 3.33 Å.", "The remaining notes are on the crystal's structure and ground state.", "The crystal lies 12 meV per atom above another structure of this formula, one built by analogy with a form of BaMgSi, in space group P4/nmm.", "In r²SCAN, a gap as narrow as this crystal's is often half the real one, or less."]}, "run_times": {"this_property": ["Our DFT code, r²SCAN single point (12 atoms, 45 k-points): 5 s on 4 vCPUs (AMD EPYC).", "Our DFT code, HSE06 single point with band energies, 2 runs (12 atoms, 54 k-points, bands at 4 k-points): 80 to 91 s each on 16 vCPUs (Intel Xeon).", "Our DFT code, r²SCAN single point with band energies (12 atoms, 72 k-points, bands at 4 k-points): 7 s on 4 vCPUs (AMD EPYC).", "Our DFT code, r²SCAN DFPT permittivity and Born charges with their ground state (12 atoms, 45 k-points): 98 s on 16 vCPUs (Intel Xeon).", "Our DFT code, r²SCAN DFPT Γ-point phonons with their ground state (12 atoms, 45 k-points): 7.0 min on 16 vCPUs (Intel Xeon).", "pydefect, finite-size charge corrections, 7 runs: 2 to 3 s each on 4 vCPUs, summing to 19 s.", "Its runs, timed or not, include those on the perfect crystal, and any on an element, but not those behind its hull of competing phases."]}}